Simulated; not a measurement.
{"formula": "MnAl2", "space_group": "Pnma", "property": "magnetocrystalline anisotropy and orbital moments", "method": {"name": "r²SCAN with spin–orbit coupling, in the projected form, by second variation, summed by tetrahedra, without the spins' canting", "program": "dft", "known_error": "On 20 ferromagnetic metals in our tests, given their measured structures and orders, it had the measured easy direction for 16 and the anisotropy constant within a factor of two for 10, but another order can reverse its sign. r²SCAN has no unique form for spins that can tilt. On 60 random magnets with small cells, in the DFT code but with smearing, older PAW data and coarser k-meshes, the spin–orbit part in its multicollinear form, which we trust less, differed from the projected form's by a median of 21%, and had the other sign for 6."}, "notes": ["In the calculated order, spins are opposed in all of the Mn–Mn pairs at 3.00 Å and in none at 3.61 Å. The real crystal's pattern can be another.", "The anisotropy is for 0 K, and includes the dipolar energy. We haven't tested the orbital moments against measurements.", "An element's sites are numbered as they come in the structure.", "The remaining notes are on the crystal's structure and ground state.", "A non-collinear magnetic order, of which none was calculated, may be lower.", "r²SCAN can give a metal moments that are too large, or that the real one lacks, and can choose the wrong order."], "caution": "The crystal's structure or ground state is in some doubt; see the notes after the results.", "values": {"anisotropy_constant_MJ_per_m3": 0.095, "anisotropy_energy_meV_per_magnetic_atom": 0.025, "easy_axis": "a", "hard_axis": "c", "direction_is_clear_of_the_k_point_error": true, "orbital_moments_μB": {"spins along a": {"Mn": 0.021}, "spins along b": {"Mn": 0.02}}}, "structure": {"cell": {"a": 5.36, "b": 3.859, "c": 8.222}, "sites": [["Mn", "4c", 0.1446, 0.25, 0.1027], ["Al", "4c", 0.1115, 0.25, 0.7678], ["Al", "4c", 0.1415, 0.25, 0.4285]], "relaxed_in": "r²SCAN", "starting_structure": "a calculated one from the Alexandria database"}, "ground_state": {"method": "r²SCAN", "program": "dft", "energy_above_hull_meV_per_atom": 9, "magnetic_order": "antiferromagnetic"}, "notes_on_the_results": {"notes": ["Spin–orbit coupling is added to the collinear state by second variation. In r²SCAN the spin moments within atomic spheres are Mn ±2.99, Al1 ±0.07 μB.", "The easiest direction is a. Spins along b cost 0.0252 meV per magnetic atom more, and along c, the hardest, 0.0502. The barrier between the first two is K = 0.095 MJ/m³, to within about 0.037 from the k-points and how they are summed.", "In meV per magnetic atom, the energy along b less that along a is made of +0.0227 from spin–orbit coupling in second variation with smearing, +0.0000 from removing the smearing and +0.0024 from the dipolar fields between the atoms (without a sample's shape). Half the change in each element's spin–orbit energy is Mn +0.0224, Al +0.0003. That splits what two elements cause together equally between them, and would add up to the first part if second order were exact.", "Orbital moments are means over a site's atoms, projected on orthogonalised (Löwdin) atomic orbitals, in second variation, and positive where parallel to the atom's spin.", "The dipolar part is summed over the spin density of the run without spin–orbit coupling. It leaves out each atom's field on itself, taking an atom to be all the points that lie nearest to it. With touching spheres as the atoms, it would be +0.0014 meV per magnetic atom, in place of +0.0024.", "In its projected form, r²SCAN sees the spin density only along the direction that is being tested, so a tilt of the spins away from that direction has no exchange field. Symmetry lets the spins cant when they lie along some of these directions. The projected form leaves out the energy of that canting, which can exceed the whole anisotropy, and reverse its sign.", "The finest k-mesh has 2,048 points. The directions' energies are summed on it by tetrahedra, which have no smearing but converge more slowly with the k-mesh. The density, the spin and orbital moments and the elements' shares have a Gaussian smearing of 0.1 eV. The PAW data and the cutoff, of 528 eV, are the defaults of the DFT code.", "The remaining notes are on the crystal's structure and ground state.", "Against the structure on which the magnetic orders were first compared, the lowest one's relaxation strains the crystal by up to 2.3% and shifts atoms by up to 0.12 Å."]}, "run_times": {"this_property": ["r²SCAN single point (12 atoms, 256 k-points, spin-polarised): 89 s on 4 vCPUs (Intel Xeon).", "NumPy and SciPy, dipolar sum over the spin density: 16 s on 4 vCPUs (Intel Xeon).", "r²SCAN single point with force-theorem magnetic anisotropy, continued from the converged state (12 atoms, 256 k-points, 2,048-point k-mesh for the non-self-consistent bands, spin-polarised): 13 min on 4 vCPUs (Intel Xeon).", "Together these used 58 vCPU-minutes."]}}